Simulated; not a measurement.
{"formula": "Mg(OH)2", "space_group": "P-3m1", "property": "relaxed structure and ground state", "method": {"name": "LDA", "program": "dft", "in_general": "The crystal is relaxed with density functional theory in a plane-wave PAW code, using LDA, the local density approximation, with spin. DFT starts from a learned potential's guess (PET-MAD or PET-OMat) where that lies near the starting structure, and from the starting structure too where the guess goes far. A few collinear magnetic orders are tried wherever a moment survives, and the relaxation keeps the starting symmetry unless such an order lowers it. All this is at 0 K, for perfectly ordered crystals, without zero-point energy, spin–orbit coupling, a Hubbard U or long-range dispersion forces.", "caveats": ["Its PAW files were made for PBE, and in tests two programs' LDA formation energies typically differed by 0.01 eV per atom, and by 0.02 in oxides."]}, "values": {"volume_Å3_per_atom": 7.39, "density_g_per_cm3": 2.62, "formation_energy_eV_per_atom": -2.015, "band_gap_eV": 4.67, "least_direct_gap_eV": 4.67, "magnetic_order": "none"}, "structure": {"cell": {"a": 3.099, "c": 4.442}, "sites": [["Mg", "1a", 0, 0, 0], ["O", "2d", "1/3", "2/3", 0.2325], ["H", "2d", "1/3", "2/3", 0.4524]], "relaxed_in": "LDA", "starting_structure": "a measured one from the Crystallography Open Database", "before_relaxation": {"space_group": "P-3m1", "cell": {"a": 3.142, "c": 4.766}, "sites": [["Mg", "1a", 0, 0, 0], ["O", "2d", "1/3", "2/3", 0.2216], ["H", "2d", "1/3", "2/3", 0.4303]]}}, "measured": ["Measured at an unlisted temperature: a = 3.142 Å and c = 4.766 Å (Neues Jahrbuch für Mineralogie. Monatshefte, page 137, 1967; COD 1000054). The relaxed volume is 9.3% smaller. In the measured cell, the relaxed fractional coordinates put every atom but H within 0.06 Å of its measured place, and every H within 0.11 Å. A measured place of H is often rough, above all where it was found with X-rays, which hardly see H and put it too near the atom that it is bonded to."], "notes_on_the_results": {"notes": ["Relaxed Mg(OH)₂: space group P-3m1, 5 atoms in the primitive cell, 7.39 Å³ per atom, 2.62 g/cm³", "Neighbours: Mg has 6 O at 2.07 Å [MgO₆ octahedron, angles 83 to 97°]. O has 1 H at 0.98 Å and 3 Mg at 2.07 Å. H has 1 O at 0.98 Å, and faces 3 O at 2.27 Å (O–H···O 128°). The shortest Mg–Mg distance is 3.10 Å.", "The strongest bonds, judged by their lengths, form layers, and the shortest contact between those is H–H at 1.84 Å. Between atoms other than H it is O–O at 2.97 Å.", "Formation energy: −2.015 eV per atom, from hcp Mg (space group P6_3/mmc), O₂ molecules and H₂ molecules.", "Magnetism: no moments survive from a start with parallel spins.", "Band gap (LDA): 4.67 eV, direct, at Γ."]}, "run_times": {"this_calculation": ["LDA single point (5 atoms, 288 k-points, spin-polarised): 1 s on 4 vCPUs (Intel Xeon).", "LDA relaxation, 2 runs (5 atoms): 3 s (1,152 k-points, 2 steps) and 4 s (288 k-points, 9 steps) on 4 vCPUs (Intel Xeon).", "LDA single point with band energies, 2 runs (5 atoms, 288 k-points): 1 s (bands at 4 k-points) and 4 s (bands at 208 k-points) on 4 vCPUs (Intel Xeon).", "Together these used 52 vCPU-seconds."]}}